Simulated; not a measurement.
{"formula": "LaHfO2N", "space_group": "I2_12_12_1", "property": "refractive index and optical absorption", "method": {"name": "r²SCAN by independent particles, moved to HSE06's gap, without excitons, local fields, phonons or spin–orbit coupling", "program": "dft", "known_error": "In our tests on 54 crystals with direct gaps over 1.2 eV, it missed the refractive index measured below the gap by 3% on average, while Abbe numbers were about a quarter too high, and absorption near the edge was often only half the measured."}, "notes": ["r²SCAN misplaces the f levels of La, so the transitions from or to them are unreliable.", "The onsets share the error of HSE06's gap. In our tests on 150 semiconductors to which it gave 1 to 4 eV, HSE06 missed the measured gap by 0.3 eV on average, and was up to about 1 eV too narrow in ionic ones.", "Coordinates of k are in the reciprocal axes of the conventional cell.", "The remaining notes are on the crystal's structure and ground state.", "The gap in r²SCAN is typically 20 to 30% too narrow, by our tests."], "values": {"refractive_index_at_long_wavelengths": 2.32, "electronic_permittivity": 5.39, "refractive_index_at_589_nm": 2.4, "refractive_index_at_589_nm_by_polarisation": {"along a": 2.47, "along b": 2.4, "along c": 2.32}, "birefringence_at_long_wavelengths": 0.127, "birefringence_at_589_nm": 0.151, "abbe_number": 24, "onset_of_direct_absorption_at_1_per_μm_eV": 3.94, "onset_above_band_gap_eV": 0.39, "onset_of_direct_absorption_at_10_per_μm_eV": 4.66, "direct_absorption_at_589_nm_per_μm": 0, "efficiency_of_an_ideal_solar_cell_0.5_μm_thick_by_direct_absorption_percent": 0.1}, "structure": {"cell": {"a": 5.856, "b": 5.864, "c": 8.102}, "sites": [["La", "4a", 0.2302, 0, 0.25], ["Hf", "4b", 0.25, 0.5156, 0], ["O", "4a", 0.6464, 0, 0.25], ["O", "4c", 0, 0.25, 0.055], ["N", "4c", 0, 0.25, 0.4389]], "relaxed_in": "r²SCAN", "starting_structure": "a guess, made by putting other elements into another crystal's structure, and relaxing or resizing it with learned potentials"}, "ground_state": {"method": "r²SCAN", "program": "dft", "energy_above_hull_meV_per_atom": 4, "magnetic_order": "none"}, "notes_on_the_results": {"notes": ["Every transition is moved up by 0.84 eV, which makes the least direct gap 3.92 eV, as in HSE06. The band gap in HSE06 is 3.54 eV, and without phonons nothing is absorbed between the two.", "The transition across r²SCAN's least direct gap, at the zone-boundary point k = (0, 0, 1), is allowed: its Kane energy 2|p|²/m is 1.00 eV, as a mean over polarisations (3.0 along a, 0.00 along b and 0.00 along c).", "Some polarisation reaches 1 per μm at 3.92 eV, and at 4.33 eV all of them do, a spread of 0.42 eV. By axis, it is first reached at 3.92 eV along a, 4.21 eV along b and 4.33 eV along c.", "Up to 11 eV, the mean ε₂, smoothed, has peaks of 6.1 at 5.5 eV, 7.2 at 7.1 eV and 6.6 at 9.1 eV."]}, "run_times": {"this_property": ["HSE06 single point with band energies (10 atoms, 4×4×4 k-mesh, bands at 1 k-point): 36 s on 16 vCPUs (AMD EPYC).", "r²SCAN single point with independent-particle optics, 2 runs (10 atoms, 5×5×5 k-mesh): 20 s (1 k-point for the optics, 51 empty bands) and 2.5 min (65 empty bands) on 4 vCPUs (AMD EPYC).", "Together these used 21 vCPU-minutes."]}}